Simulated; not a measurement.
{"formula": "Sn6SiO8", "space_group": "P6_3mc", "property": "dielectric response", "method": {"name": "r²SCAN perturbation theory, at 0 K", "program": "dft", "known_error": "In our tests against measurements, in r²SCAN, electronic permittivities of main-group and closed-shell compounds were typically 4% too high (65 crystals)."}, "notes": ["The indices and the reflectance, at normal incidence, hold well below the gap and above the vibrations, and the polarisability is by Clausius and Mossotti's relation. A single permittivity is a mean over directions, and the single index and the reflectance follow from the mean electronic permittivity. The principal indices are listed lowest first, and the birefringence is their spread.", "Tensors have x along a and y in the plane of a and b, and a Born tensor is that of the atom at its site's listed position, with a row for each direction of the field. An element's sites are numbered in the structure's order.", "The listed frequencies are harmonic, at Γ and transverse, with each degenerate set given once, and a negative one is imaginary. Stability away from Γ wasn't calculated.", "The values leave out spin–orbit coupling.", "The remaining notes are on the crystal's structure and ground state.", "The gap in r²SCAN is typically 20 to 30% too narrow, by our tests."], "structure": {"cell": {"a": 7.321, "c": 11.847}, "sites": [["Sn", "6c", 0.1723, 0.8277, 0], ["Sn", "6c", 0.4941, 0.5059, 0.2424], ["Si", "2b", "1/3", "2/3", 0.499], ["O", "2b", "1/3", "2/3", 0.3601], ["O", "2b", "1/3", "2/3", 0.9782], ["O", "6c", 0.1933, 0.8067, 0.1744], ["O", "6c", 0.4559, 0.5441, 0.546]], "relaxed_in": "r²SCAN", "starting_structure": "a measured one from the Crystallography Open Database"}, "values": {"static_permittivity": null, "electronic_permittivity": 5.13, "ionic_permittivity": null, "refractive_index": 2.27, "principal_refractive_indices": [2.243, 2.277, 2.277], "birefringence": 0.034, "reflectance_below_the_gap": 0.15, "electronic_polarisability_Å3_per_formula_unit": 38.0, "static_permittivity_tensor": null, "electronic_permittivity_tensor": [[5.18, 0, 0], [0, 5.18, 0], [0, 0, 5.03]], "born_charges_e": [{"site": "Sn1", "mean": 2.71, "tensor": [[2.8, -0.27, 0.52], [-0.27, 2.48, -0.3], [0.36, -0.21, 2.87]]}, {"site": "Sn2", "mean": 2.78, "tensor": [[3.06, -0.73, 0.72], [-0.73, 2.22, -0.41], [0.54, -0.31, 3.06]]}, {"site": "Si", "mean": 4.07, "tensor": [[4.17, 0, 0], [0, 4.17, 0], [0, 0, 3.86]]}, {"site": "O1", "mean": -2.79, "tensor": [[-2.43, 0, 0], [0, -2.43, 0], [0, 0, -3.51]]}, {"site": "O2", "mean": -2.64, "tensor": [[-3.22, 0, 0], [0, -3.22, 0], [0, 0, -1.46]]}, {"site": "O3", "mean": -2.31, "tensor": [[-1.41, -1.02, -0.29], [-1.02, -2.59, 0.17], [-0.66, 0.38, -2.92]]}, {"site": "O4", "mean": -2.74, "tensor": [[-3.1, 0.55, -0.24], [0.55, -2.47, 0.14], [-0.27, 0.15, -2.64]]}], "infrared_active_frequencies_cm-1": [-68, 47, 112, 119, 123, 155, 174, 181, 192, 203, 239, 254, 272, 353, 371, 470, 474, 502, 540, 544, 583, 805, 835, 845], "permittivity_that_each_adds": null, "other_optical_frequencies_cm-1": [-90, -89, -45, 26, 33, 42, 70, 77, 111, 115, 131, 136, 144, 152, 191, 199, 210, 234, 239, 263, 271, 347, 354, 466, 483, 486, 487, 498, 544, 576, 610, 807, 838, 870], "highest_polar_longitudinal_frequency_cm-1": 873}, "ground_state": {"method": "r²SCAN", "program": "dft", "energy_above_hull_meV_per_atom": 45, "magnetic_order": "none"}, "notes_on_the_results": {"notes": ["The static permittivity is too unsure to count as a result. A vibration at Γ is imaginary, at 90i cm⁻¹, so in r²SCAN the crystal would distort, unless zero-point motion or heat holds it. The ions' response holds only at a minimum. Moving the atoms along the vibration at 90i cm⁻¹ would lower the space group to P31c. From the electrons and the real vibrations alone, the static permittivity would be 14.7 in the plane of a and b and 14.3 along c, with a mean of 14.6.", "The lowest optical vibration's kinetic energy is 62% Sn and 38% O, and the highest one's 55% O and 45% Si.", "By site, the lowest vibration's kinetic energy is 57% Sn1 and 37% O4."]}, "run_times": {"this_property": ["r²SCAN DFPT Γ-point phonons, permittivity and Born charges with their ground state (30 atoms, 48 k-points, 144-point k-mesh for the field's response in a reduced basis): 40 min on 16 vCPUs (Intel Xeon)."]}}